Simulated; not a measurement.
{"fragment": "H", "formula": "H", "covered_by": "iPr-amd*, 2 in the cell, or 1.2 a nm²", "abbreviations": {"iPr-amd": "N,N'-diisopropylacetamidinate, C8H17N2"}, "face": "NiAl(110)", "about": "Part of a network of reactions for the thermal atomic layer deposition of NiAl on itself. The slab was cut from the crystal at rev-vdW-DF2's lattice (a = 2.881 Å), and is 6.2 Å thick, with its lowest 50% of atoms held and Al and Ni outermost. In rev-vdW-DF2 it had the lowest surface energy of 8 endings of 5 low-index faces that aren't polar, each in its smallest cell, at chemical potentials midway between those of the film's equilibria with its two neighbouring solids. In rev-vdW-DF2's tests of this slab with Cl, CO and an adatom, a finer k-mesh than the energies' moved an energy of adsorption by up to 0.02 eV (1.2%), a wider cell (where the site was the same) by 0.01 eV (1.1%), and more held layers by 0.04 eV (2.9%), where the percentages are of those energies' mean size.", "method": "Plane-wave PAW DFT in our DFT code. rev-vdW-DF2 made the structures and vibrations, from starts that learned potentials proposed, and r²SCAN+rVV10, optB88-vdW and RPBE are single points on those structures. optB88-vdW is close kin to rev-vdW-DF2, so their agreement shows little. RPBE has no dispersion, so it binds large fragments too weakly, to the slab and to each other. A star marks what is adsorbed. Energies are electronic, with no zero-point energy unless they say so. PET-MAD ran with D3 dispersion. The slab is Al56Ni56, with its lowest 56 atoms held, in a cell of 1.64 nm² by 25 Å, with a dipole correction. Its k-mesh is 2×2 shifted for structures and 3×3 for energies, which are extrapolated from a Gaussian smearing of 0.2 eV. Each energy had a search for lower electronic states. rev-vdW-DF2's also tested for a magnet, and the other methods have spin only where it found one. In a bond or a structure the slab's atoms are marked (s) and the layer's (l), and z is from the slab's highest atom under the layer alone. Atoms count as bonded within 1.22 times the sum of their covalent radii plus 0.1 Å, and hollows of different stacking aren't told apart. Wavenumbers are with the slab held still, so by the reduced mass the stretch of a bond to one of its atoms is too low, by up to about half where that atom is much the lighter. The layer is held still too, so the stretch of a heavy atom's bond to one of its light atoms can be several times too low. The layer's copies are spectators, and whatever the equation names is added to them. Every structure has that same count, which stay whole on the slab but are arranged anew, and its energy is taken against the layer alone, as its own search arranged it, which needn't be the lowest way. What is added can squeeze the spectators into the rest of a small cell, which can cost more than on a wide face at this coverage. Only a metal atom that is added, bare or in a complex, may bond to spectators, and not if one of its ligands is their like. Any other bond to one counts as another species, and so as another step. Whether such a layer would form, or last at a process's temperature, isn't tested here.", "the_layer_alone_in_rev-vdW-DF2": {"copies_by_their_bonds": {"N to 1 Al (×2)": 2}}, "known_errors": ["Against 9 binding energies of H, O and small molecules on Ru, Rh and Ir, derived from measurements, the mean absolute error was 0.33 eV (29% of the mean size) in rev-vdW-DF2, 0.49 (43%) in r²SCAN+rVV10, 0.33 (29%) in optB88-vdW and 0.29 (25%) in RPBE. In rev-vdW-DF2, all of them were too strong. RPBE's error is mostly that of NH₃ and two alkanes, which it binds too weakly or not at all. In rev-vdW-DF2, 7 differences between them of over 0.2 eV (0.61 on average) were 25% off, and 100% had the right sign. So rev-vdW-DF2 missed our pass mark (0.2 eV and 25%, with differences under 50% off and 85% right in sign). Trends between faces are barely tested. No measured case had a halogen, a precursor or a large ligand, or was on Mo or a compound.", "That check is of clean faces. Among spectators only two values were checked, water's binding among O on Ru and CO's barrier to burning among O on Rh (with 0.44 of a layer, against the measured 0.5), and the mean absolute error was 0.18 eV (20% of the mean size) in rev-vdW-DF2, 0.33 (37%) in r²SCAN+rVV10, 0.18 (21%) in optB88-vdW and 0.27 (30%) in RPBE. These are too few for a pass.", "A lower arrangement may exist. A fragment that is no step's reactant has seldom had such a start.", "Of 161 random states and tops on covered faces, a search twice as long from another seed found one lower by over 0.1 eV for 29 (18%), by 1.12 eV at most, and only a higher one for 25. It found one for 1 of the 2 that had none.", "In 14 random cases with no spin in the narrower cells, VASP's r²SCAN+rVV10 gave the saddles' heights over their two ends within 0.008 eV of this program's on average (1.0% of their mean size), and 0.04 eV at worst."], "search": "The learned potential PET-MAD relaxed 70 starts, and then 32 changes to the lowest. Some were set aside, as a spectator broke up (5 starts). Another learned potential relaxed the lowest again. DFT relaxed 4 of the proposed structures.", "reaction": "0.5 H2(g) → H*", "its_energy_eV": {"covered": {"rev-vdW-DF2": -0.37, "r²SCAN+rVV10": -0.52, "optB88-vdW": -0.31, "RPBE": -0.19, "range": "0.33 eV, 95% of their mean size (0.21 eV without RPBE)", "signs": "agree"}, "clean": {"rev-vdW-DF2": -0.31, "r²SCAN+rVV10": -0.45, "optB88-vdW": -0.25, "RPBE": -0.18}}, "rise_from_the_clean_face_eV": {"rev-vdW-DF2": -0.06, "r²SCAN+rVV10": -0.07, "optB88-vdW": -0.06, "RPBE": -0.01, "range": "0.06 eV, of values near zero (0.01 eV without RPBE)", "signs": "too near zero to tell"}, "in_rev-vdW-DF2": {"bonded": "H to 2 Ni", "bonded_on_the_clean_face": "H to 1 Al and 2 Ni", "bonds_to_the_slab_Å": {"H1–Ni(s)": [1.7, 1.7]}, "bader_charge_e": -0.42, "work_function_eV": {"the_layer_alone": 3.48, "with_it": 3.46}, "wavenumbers_cm-1": "430 997 1089", "to_the_nearest_spectators_Å": ["H1–H(l) 2.63", "H1–N(l) 3.02"], "structure_Å": "H1 0.00 0.00 0.55; Ni(s) -1.23 -0.60 -0.46; Ni(s) 0.96 1.01 -0.41; H(l) 1.35 -0.42 2.76; N(l) -1.83 1.99 1.88"}, "notes": ["Some of the clean face's values are from a cell of another width."], "run_times": ["a search for a fragment's layers with the learned potential PET-MAD (274 atoms): 4,321 s on 16 vCPUs (AMD EPYC).", "anneals by molecular dynamics, and relaxations with a learned potential, and not DFT (166 atoms): 145 s on one shared H100.", "relaxations with a learned potential, and not DFT, 2 runs (166 to 167 atoms): 2 to 3 s each on one shared H100.", "rev-vdW-DF2 relaxation of a slab in our DFT code, 9 runs (166 to 167 atoms): 189 to 1,444 s each on 16 vCPUs (AMD EPYC, Intel Xeon).", "rev-vdW-DF2 single point on a slab in our DFT code, with a search for lower electronic states, 5 runs (166 to 167 atoms): 44 to 1,351 s each on 16 vCPUs (AMD EPYC, Intel Xeon).", "a search for a fragment's poses with the learned potential PET-MAD (113 atoms): 78 s on 16 vCPUs (Intel Xeon).", "a search for a fragment's poses among spectators with the learned potential PET-MAD (167 atoms): 543 s on 16 vCPUs (AMD EPYC).", "r²SCAN+rVV10 single point on a slab in our DFT code, with a search for lower electronic states, 2 runs (166 to 167 atoms): 259 to 416 s each on 16 vCPUs (AMD EPYC, Intel Xeon).", "optB88-vdW single point on a slab in our DFT code, with a search for lower electronic states, 2 runs (166 to 167 atoms): 57 to 383 s each on 16 vCPUs (AMD EPYC, Intel Xeon).", "RPBE single point on a slab in our DFT code, with a search for lower electronic states, 2 runs (166 to 167 atoms): 125 to 293 s each on 16 vCPUs (Intel Xeon).", "rev-vdW-DF2 force constants of an adsorbate by finite differences in our DFT code (167 atoms): 212 s on 16 vCPUs (AMD EPYC)."]}